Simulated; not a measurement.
{"formula": "YAl2Ge2", "space_group": "P-3m1", "property": "shifts of the vibrations at Γ with pressure", "method": {"name": "harmonic modes at Γ, from force constants by perturbation theory in r²SCAN, in cells with 2% less and more volume, with the shape and atoms relaxed", "program": "The DFT code, with our own scripts for the modes and their slopes", "known_error": "In our only test on a metal, Sb, the slope was nearly twice the measured one, while in 14 insulators without moments, half of 62 measured slopes, all under 10 cm⁻¹ per GPa, were met within 0.4."}, "notes": ["A Grüneisen parameter is −d ln ν/d ln V, and a slope is that times the frequency over the bulk modulus, both at zero pressure and 0 K.", "In our tests, two codes' Grüneisen parameters differed by up to 0.15 for lines above 170 cm⁻¹, and mostly by up to 0.4 for those from 90 to 150, and none under 90 was compared. For a line near 90 cm⁻¹ that pressure softens fast, they were −5.9 and −4.4.", "In our tests on 20 non-magnetic metals in r²SCAN, 1.5 times the k-points along each axis changed the highest line's Grüneisen parameter by 3% or less in 18, and by 10 and 14% in the other two.", "The k-points can move a metal's low modes far: in our tests a denser mesh raised one by half in one metal, and made a large imaginary one real in another."], "caution": "Some of these results are doubtful; see the notes after them.", "structure": {"cell": {"a": 4.238, "c": 6.656}, "sites": [["Y", "1a", 0, 0, 0], ["Al", "2d", "1/3", "2/3", 0.3566], ["Ge", "2d", "1/3", "2/3", 0.7398]], "relaxed_in": "r²SCAN", "starting_structure": "a measured one from the Crystallography Open Database"}, "values": {"highest_mode_slope_cm-1_per_GPa": 6.0, "highest_mode_gruneisen_parameter": 1.54, "least_gruneisen_parameter_of_modes_from_50_cm-1": 1.1, "modes": [{"frequency_cm-1": 114, "symmetry": "Eg", "allowed_in": "Raman", "gruneisen_parameter": 1.2, "slope_cm-1_per_GPa": 1.8, "kinetic_energy_and_motion": "Ge 71%, Al 29%"}, {"frequency_cm-1": 151, "symmetry": "Eu", "allowed_in": "infrared", "gruneisen_parameter": 2.4, "slope_cm-1_per_GPa": 4.6, "kinetic_energy_and_motion": "Y 69%, Ge 20%"}, {"frequency_cm-1": 166, "symmetry": "A1g", "allowed_in": "Raman", "gruneisen_parameter": 1.1, "slope_cm-1_per_GPa": 2.4, "kinetic_energy_and_motion": "Ge 82%, Al 18%"}, {"frequency_cm-1": 170, "symmetry": "A2u", "allowed_in": "infrared", "gruneisen_parameter": 1.93, "slope_cm-1_per_GPa": 4.2, "kinetic_energy_and_motion": "Y 69%, Ge 25%"}, {"frequency_cm-1": 273, "symmetry": "A2u", "allowed_in": "infrared", "gruneisen_parameter": 1.13, "slope_cm-1_per_GPa": 4.0, "kinetic_energy_and_motion": "Al 76%, Ge 24%; stretches Al–Ge"}, {"frequency_cm-1": 283, "symmetry": "A1g", "allowed_in": "Raman", "gruneisen_parameter": 1.15, "slope_cm-1_per_GPa": 4.2, "kinetic_energy_and_motion": "Al 82%, Ge 18%; stretches Al–Ge"}, {"frequency_cm-1": 291, "symmetry": "Eu", "allowed_in": "infrared", "gruneisen_parameter": 1.53, "slope_cm-1_per_GPa": 5.7, "kinetic_energy_and_motion": "Al 70%, Ge 29%; stretches Al–Ge"}, {"frequency_cm-1": 301, "symmetry": "Eg", "allowed_in": "Raman", "gruneisen_parameter": 1.54, "slope_cm-1_per_GPa": 6.0, "kinetic_energy_and_motion": "Al 71%, Ge 29%; stretches Al–Ge"}], "bulk_modulus_GPa": 78, "percent_change_of_axes_for_1_percent_of_volume": {"a": 0.36, "c": 0.28}}, "ground_state": {"method": "r²SCAN", "program": "dft", "energy_above_hull_meV_per_atom": 0, "magnetic_order": "none"}, "notes_on_the_results": {"notes": ["If it's really a metal, free electrons largely hide the infrared lines.", "A separate calculation of its harmonic spectrum, by frozen waves, found no imaginary mode at its own wavevectors."]}, "run_times": {"this_property": ["r²SCAN relaxation in a fixed cell, 5 runs (5 atoms, 972 k-points): from 7 s (2 steps) to 9 s (3 steps) on 16 vCPUs (AMD EPYC), summing to 39 s.", "r²SCAN DFPT Γ-point phonons with their ground state, 3 runs (5 atoms, 972 k-points): 81 to 86 s each on 16 vCPUs (AMD EPYC), summing to 4.2 min.", "Together these used 77 vCPU-minutes."]}}